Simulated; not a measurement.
{"formula": "CsMnBr3", "space_group": "P6_3/mmc", "property": "relaxed structure and ground state", "method": {"name": "r²SCAN0", "program": "dft", "in_general": "The crystal is relaxed with density functional theory in a plane-wave PAW code, using r²SCAN0, a hybrid of r²SCAN with a quarter of exact exchange, with spin. DFT starts from a learned potential's guess (PET-MAD or PET-OMat) where that lies near the starting structure, and from the starting structure too where the guess goes far. A few collinear magnetic orders are tried wherever a moment survives, and the relaxation keeps the starting symmetry unless such an order lowers it. All this is at 0 K, for perfectly ordered crystals, without zero-point energy, spin–orbit coupling, a Hubbard U or long-range dispersion forces. Here r²SCAN relaxes each crystal first and searches its magnetic orders. r²SCAN0 then relaxes it again on a coarser k-mesh, and its energy is corrected to the usual mesh by the change that r²SCAN shows between the two. In HSE06, where we tested it, that leaves an error of about 2 meV per atom in an insulator, and up to 20 in a metal. Where both functionals give a crystal no moments and a gap of over 0.15 eV, and r²SCAN shows that the coarser mesh displaces its structure, that is corrected in the same way."}, "values": {"volume_Å3_per_atom": 33.37, "density_g_per_cm3": 4.26, "formation_energy_eV_per_atom": -1.8, "band_gap_eV": 5.99, "least_direct_gap_eV": 5.99, "magnetic_order": "antiferromagnetic", "net_spin_moment_μB_per_formula_unit": 0.0, "largest_atomic_spin_moment_μB": 4.59}, "structure": {"cell": {"a": 7.688, "c": 6.518}, "sites": [["Cs", "2c", "1/3", "2/3", 0.25], ["Mn", "2a", 0, 0, 0], ["Br", "6h", 0.8392, 0.6784, 0.25]], "relaxed_in": "r²SCAN0", "starting_structure": "a measured one from the Crystallography Open Database", "before_relaxation": {"space_group": "P6_3/mmc", "cell": {"a": 7.618, "c": 6.519}, "sites": [["Cs", "2c", "1/3", "2/3", 0.25], ["Mn", "2a", 0, 0, 0], ["Br", "6h", 0.847, 0.694, 0.25]]}}, "measured": ["Measured at an unlisted temperature: a = 7.618 Å and c = 6.519 Å (Seifert and Dau, Zeitschrift für anorganische und allgemeine Chemie 391, 302, 1972; COD 1532232). The relaxed volume is 1.8% larger. In the measured cell, the relaxed fractional coordinates put every atom within 0.11 Å of its measured place."], "notes_on_the_results": {"notes": ["Relaxed CsMnBr₃: space group P6_3/mmc, 10 atoms in the primitive cell, 33.37 Å³ per atom, 4.26 g/cm³", "Neighbours: Cs has 12 Br (6 at 3.85 and 6 at 3.99 Å) [CsBr₁₂ anticuboctahedron]. Mn has 6 Br at 2.69 Å [MnBr₆ octahedron]. Br has 2 Mn at 2.69 Å (75° apart) and 4 Cs (2 at 3.85 and 2 at 3.99 Å). The shortest Mn–Mn distance is 3.26 Å.", "Formation energy: −1.800 eV per atom, from bcc Cs (space group Im-3m), antiferromagnetic δ-Mn (space group Im-3m, not its usual form) and solid Br₂ (space group Cmce).", "Magnetism: antiferromagnetic, with no net moment. Spins are opposed in all of the Mn–Mn pairs at 3.26 Å. The spins form alternating (102) layers, 2.9 Å apart. The moments within atomic spheres, whose radii are about 0.4 of each atom's shortest bond and so grow with it, are Mn ±4.59 μB. r²SCAN searched the magnetic orders from six collinear starts, and its best with opposed spins was then relaxed in r²SCAN0, as were parallel spins. In r²SCAN0 it lies 19.0 meV per Mn below them. In r²SCAN itself, the best order with opposed spins lies 32 meV per Mn below parallel spins.", "r²SCAN had relaxed the crystal to 33.13 Å³ per atom.", "Band gap (r²SCAN0): 5.99 eV, direct. That is in the zone of the magnetic cell, which is twice as large as the crystal's primitive cell and folds its bands. On this structure r²SCAN's gap is 3.34 eV, and its least direct gap is 3.35 eV."]}, "run_times": {"this_calculation": ["r²SCAN single point, 13 runs (spin-polarised): from 7 s (10 atoms, 3×3×3 k-mesh, light settings) to 16 s (10 atoms, 150 k-points) on 4 vCPUs (AMD EPYC), summing to 2.3 min.", "r²SCAN single point, 3 runs (20 atoms, spin-polarised): from 12 s (32 k-points, light settings) to 17 s (72 k-points) on 16 vCPUs, summing to 42 s.", "r²SCAN relaxation (10 atoms, 36 k-points, spin-polarised, 6 steps): 16 s on 4 vCPUs (AMD EPYC).", "r²SCAN relaxation (20 atoms, 18 k-points, spin-polarised, 5 steps): 8 s on 16 vCPUs (AMD EPYC).", "r²SCAN0 single point, 2 runs (spin-polarised): 12 s (10 atoms, 12 k-points) and 63 s (20 atoms, 6 k-points) on 16 vCPUs.", "PBEsol+U single point, 2 runs (spin-polarised): 5 s (10 atoms, 12 k-points) and 7 s (20 atoms, 4 k-points) on 4 vCPUs (AMD EPYC).", "r²SCAN0 single point, 2 runs (spin-polarised): 31 s (10 atoms, 12 k-points) and 3.6 min (20 atoms, 6 k-points) on 16 vCPUs.", "r²SCAN0 relaxation, 2 runs (spin-polarised): 75 s (10 atoms, 12 k-points, 3 steps) and 79 s (20 atoms, 6 k-points, 4 steps) on 16 vCPUs (Intel Xeon).", "r²SCAN single point with band energies, 2 runs (20 atoms, 72 k-points, spin-polarised): 22 s (bands at 37 k-points) and 25 s (bands at 19 k-points) on 16 vCPUs.", "r²SCAN0 single point with band energies (20 atoms, 8 k-points, bands at 4 k-points, spin-polarised): 35 s on 16 vCPUs (AMD EPYC).", "Together these used 2.9 vCPU-hours."]}}